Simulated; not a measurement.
{"formula": "MnFe15", "space_group": "Pm-3m", "property": "shifts of the vibrations at Γ with pressure", "method": {"name": "harmonic modes at Γ, from force constants by displacements in r²SCAN, in cells with 2% less and more volume, with the shape and atoms relaxed, in the same magnetic order", "program": "The DFT code, with our own scripts for the modes and their slopes", "known_error": "In our only test on a metal, Sb, the slope was nearly twice the measured one, while in 14 insulators without moments, half of 62 measured slopes, all under 10 cm⁻¹ per GPa, were met within 0.4."}, "notes": ["A Grüneisen parameter is −d ln ν/d ln V, and a slope is that times the frequency over the bulk modulus, both at zero pressure and 0 K.", "In our tests, two codes' Grüneisen parameters differed by up to 0.15 for lines above 170 cm⁻¹, and mostly by up to 0.4 for those from 90 to 150, and none under 90 was compared. For a line near 90 cm⁻¹ that pressure softens fast, they were −5.9 and −4.4.", "In our tests on 20 non-magnetic metals in r²SCAN, 1.5 times the k-points along each axis changed the highest line's Grüneisen parameter by 3% or less in 18, and by 10 and 14% in the other two.", "The k-points can move a metal's low modes far: in our tests a denser mesh raised one by half in one metal, and made a large imaginary one real in another.", "The remaining notes are on the crystal's structure and ground state.", "r²SCAN puts the magnetic metals Cr, Fe and Co too low in energy beside many of their compounds, so one that has been made can seem unstable, most of all where that element is among its competing phases.", "r²SCAN can give a metal moments that are too large, or that the real one lacks, and can choose the wrong order."], "caution": "Some of these results are doubtful; see the notes after them.", "structure": {"cell": {"a": 5.732}, "sites": [["Mn", "1a", 0, 0, 0], ["Fe", "1b", 0.5, 0.5, 0.5], ["Fe", "3c", 0, 0.5, 0.5], ["Fe", "3d", 0.5, 0, 0], ["Fe", "8g", 0.2528, 0.2528, 0.2528]], "relaxed_in": "r²SCAN", "starting_structure": "a guess, made by putting other elements into another crystal's structure, and relaxing or resizing it with learned potentials"}, "values": {"highest_mode_slope_cm-1_per_GPa": 3.6, "highest_mode_gruneisen_parameter": 1.84, "least_gruneisen_parameter_of_modes_from_50_cm-1": 0.65, "modes": [{"frequency_cm-1": 150, "symmetry": "T1u", "allowed_in": "infrared", "gruneisen_parameter": 1.9, "slope_cm-1_per_GPa": 1.8, "kinetic_energy_and_motion": "Fe 80%, Mn 20%"}, {"frequency_cm-1": 161, "symmetry": "T2u", "allowed_in": "neither Raman nor infrared", "gruneisen_parameter": 1.8, "slope_cm-1_per_GPa": 1.9, "kinetic_energy_and_motion": "Fe 100%"}, {"frequency_cm-1": 184, "symmetry": "T1g", "allowed_in": "neither Raman nor infrared", "gruneisen_parameter": 1.8, "slope_cm-1_per_GPa": 2.1, "kinetic_energy_and_motion": "Fe 100%"}, {"frequency_cm-1": 193, "symmetry": "T2u", "allowed_in": "neither Raman nor infrared", "gruneisen_parameter": 1.64, "slope_cm-1_per_GPa": 2.0, "kinetic_energy_and_motion": "Fe 100%"}, {"frequency_cm-1": 195, "symmetry": "T1u", "allowed_in": "infrared", "gruneisen_parameter": 1.36, "slope_cm-1_per_GPa": 1.7, "kinetic_energy_and_motion": "Fe 68%, Mn 32%"}, {"frequency_cm-1": 210, "symmetry": "T2g", "allowed_in": "Raman", "gruneisen_parameter": 1.29, "slope_cm-1_per_GPa": 1.7, "kinetic_energy_and_motion": "Fe 100%"}, {"frequency_cm-1": 223, "symmetry": "T1u", "allowed_in": "infrared", "gruneisen_parameter": 1.22, "slope_cm-1_per_GPa": 1.7, "kinetic_energy_and_motion": "Fe 84%, Mn 16%"}, {"frequency_cm-1": 233, "symmetry": "A2u", "allowed_in": "neither Raman nor infrared", "gruneisen_parameter": 0.65, "slope_cm-1_per_GPa": 1.0, "kinetic_energy_and_motion": "Fe 100%"}, {"frequency_cm-1": 233, "symmetry": "Eu", "allowed_in": "neither Raman nor infrared", "gruneisen_parameter": 1.21, "slope_cm-1_per_GPa": 1.8, "kinetic_energy_and_motion": "Fe 100%"}, {"frequency_cm-1": 244, "symmetry": "T2g", "allowed_in": "Raman", "gruneisen_parameter": 1.77, "slope_cm-1_per_GPa": 2.7, "kinetic_energy_and_motion": "Fe 100%"}, {"frequency_cm-1": 246, "symmetry": "T1u", "allowed_in": "infrared", "gruneisen_parameter": 1.73, "slope_cm-1_per_GPa": 2.7, "kinetic_energy_and_motion": "Fe 90%"}, {"frequency_cm-1": 251, "symmetry": "Eg", "allowed_in": "Raman", "gruneisen_parameter": 2.08, "slope_cm-1_per_GPa": 3.3, "kinetic_energy_and_motion": "Fe 100%"}, {"frequency_cm-1": 252, "symmetry": "T1u", "allowed_in": "infrared", "gruneisen_parameter": 1.97, "slope_cm-1_per_GPa": 3.1, "kinetic_energy_and_motion": "Fe 95%"}, {"frequency_cm-1": 254, "symmetry": "A1g", "allowed_in": "Raman", "gruneisen_parameter": 1.51, "slope_cm-1_per_GPa": 2.4, "kinetic_energy_and_motion": "Fe 100%"}, {"frequency_cm-1": 299, "symmetry": "T2u", "allowed_in": "neither Raman nor infrared", "gruneisen_parameter": 2.25, "slope_cm-1_per_GPa": 4.3, "kinetic_energy_and_motion": "Fe 100%"}, {"frequency_cm-1": 300, "symmetry": "T1u", "allowed_in": "infrared", "gruneisen_parameter": 1.78, "slope_cm-1_per_GPa": 3.4, "kinetic_energy_and_motion": "Fe 100%"}, {"frequency_cm-1": 307, "symmetry": "T1u", "allowed_in": "infrared", "gruneisen_parameter": 1.84, "slope_cm-1_per_GPa": 3.6, "kinetic_energy_and_motion": "Fe 88%"}], "bulk_modulus_GPa": 157}, "ground_state": {"method": "r²SCAN", "program": "dft", "energy_above_hull_meV_per_atom": 25, "magnetic_order": "ferrimagnetic"}, "notes_on_the_results": {"notes": ["If it's really a metal, free electrons largely hide the infrared lines.", "A separate calculation of its harmonic spectrum, by frozen waves, found no imaginary mode at its own wavevectors."]}, "run_times": {"this_property": ["r²SCAN relaxation in a fixed cell, 3 runs (16 atoms, 500 k-points, spin-polarised): from 18 s (1 step) to 27 s (3 steps) on 16 vCPUs (AMD EPYC), summing to 72 s.", "r²SCAN finite-difference Γ-point phonons with their ground state, 3 runs (16 atoms, 500 k-points, spin-polarised): 6.4 to 12 min each on 16 vCPUs, summing to 27 min.", "Together these used 7.4 vCPU-hours."]}}